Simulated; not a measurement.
{"step": "C2H6* → 2 CH3*", "face": "Ir(211)", "about": "Part of a network of reactions for the thermal atomic layer deposition of Ir on itself. The slab was cut from the crystal at rev-vdW-DF2's lattice (a = 3.859 Å), and is 8.5 Å thick, with its lowest 50% of atoms held. It has (111) terraces three atoms wide, between (100) steps. In rev-vdW-DF2's tests of this slab with Cl, CO and an adatom, a finer k-mesh than the energies' moved an energy of adsorption by up to 0.008 eV (0.4%), a wider cell (where the site was the same) by 0.009 eV (0.5%), and more held layers by 0.02 eV (1.2%), where the percentages are of those energies' mean size.", "method": "Plane-wave PAW DFT in our DFT code. rev-vdW-DF2 made the structures and vibrations, from starts that learned potentials proposed, and r²SCAN+rVV10, optB88-vdW and RPBE are single points on those structures. optB88-vdW is close kin to rev-vdW-DF2, so their agreement shows little, and RPBE has no dispersion, so it binds large fragments too weakly. A star marks what is adsorbed. Each fragment is alone in its cell on a clean face, where a film that grows is crowded and rough. Energies are electronic, with no zero-point energy unless they say so. The slab is Ir72, with its lowest 36 atoms held, in a cell of 1.09 nm² by 25 Å, with a dipole correction. Its k-mesh is 2×2 shifted for structures and 3×3 shifted for energies, which are extrapolated from a Gaussian smearing of 0.2 eV. Each energy had a search for lower electronic states. rev-vdW-DF2's also tested for a magnet, and the other methods have spin only where it found one. Wavenumbers are with the slab held still, so by the reduced mass the stretch of a bond to one of its atoms is too low, by up to about half where that atom is much the lighter. Reactants and products are each at their lowest found, and apart, from runs that aren't among those timed here. Free molecules and solids were relaxed in rev-vdW-DF2 too, in cells and meshes of their own, and each method has one cutoff for them and the slab. Atoms count as bonded within 1.22 times the sum of their covalent radii plus 0.1 Å, and hollows of different stacking aren't told apart.", "search": "The learned potential PET-MAD began 18 scans and 40 guesses with the bonds half made, and refined the lowest, which it also tried at 24 other places. Another learned potential climbed from 32 copies of the lowest tops. DFT tried 1 of the lowest paths, and a lower one may exist. Moves between sites and conformers are taken to be faster than the step. One calculator jumped between all these structures, which is the likely cause of any warning on its trajectory's energy.", "known_errors": ["Against 15 barriers of small molecules on Ru, Rh, Ir and NiAl, derived from measurements (three are those of functionals that match molecular beams, one of them RPBE), the mean absolute error was 0.41 eV (46% of the mean size) in rev-vdW-DF2, 0.50 (55%) in r²SCAN+rVV10, 0.35 (39%) in optB88-vdW and 0.16 (18%) in RPBE. On average rev-vdW-DF2 put the 7 from the gas 0.56 eV (77%) too low, the 5 splittings on the surface 0.29 eV (31%) too low and the 3 recombinations 0.28 eV (22%) too high. In rev-vdW-DF2, 29 differences between them of over 0.2 eV (0.87 on average) were 58% off, and 86% had the right sign. So rev-vdW-DF2 missed our pass mark (0.2 eV and 25%, with differences under 50% off and 85% right in sign). RPBE met it. Trends between faces are barely tested. No measured case had a halogen, a precursor or a large ligand, or was on Mo or a silicide.", "A random 162 steps were searched again on PET-MAD alone, about three times as hard and from another seed. In rev-vdW-DF2 its top was over 0.1 eV lower (about 14% of a typical barrier) in 24, and that much higher in 11. Only 10 of the lower ones were converged saddles that lead to the products, and those were at most 0.5 eV lower.", "As a test of the program alone, VASP made r²SCAN+rVV10 single points on the same structures for 1099 steps of smaller fragments without spin. Its barriers differed from our DFT code's by a mean 0.004 eV (0.6% of their mean size), and by at most 0.03."], "outcome": "The top is a saddle that was converged on DFT's forces, with a negative curvature along its mode. DFT relaxations from its two sides gave the structures before and after it. Those could stop at 0.05 eV/Å, so either may be a shelf and no true minimum.", "top_above_the_reactants_eV": {"rev-vdW-DF2": 1.4, "r²SCAN+rVV10": 1.45, "optB88-vdW": 1.45, "RPBE": 1.62, "range": "0.22 eV, 15% of their mean size (0.05 eV without RPBE)"}, "top_above_the_free_molecule_eV": {"rev-vdW-DF2": 1.01, "r²SCAN+rVV10": 0.88, "optB88-vdW": 1.06, "RPBE": 1.81, "range": "0.93 eV, 78% of their mean size (0.18 eV without RPBE)", "signs": "agree"}, "reaction_energy_eV": {"rev-vdW-DF2": -0.82, "r²SCAN+rVV10": -1.01, "optB88-vdW": -0.7, "RPBE": -0.62, "range": "0.39 eV, 50% of their mean size (0.31 eV without RPBE)", "signs": "agree"}, "rates": {"about": "By transition-state theory, at kT/h over the highest in free energy of the top and the two sides, with no tunnelling, diffusion or count of equivalent paths. Where two fragments meet, a constant is per site, and is to be multiplied by both coverages. The adsorbate's atoms vibrate harmonically on a rigid slab, with imaginary modes and those under 50 cm⁻¹ raised to that, which understates the entropy of what is loosely bound.", "°C": [200, 300, 400], "forward": {"rev-vdW-DF2_zero_point_change_to_the_top_eV": -0.09, "rev-vdW-DF2_prefactor_over_the_top_at_300_°C_per_s": "1.0e+12", "log10_rate_constant_per_s": {"rev-vdW-DF2": [-2.0, 0.5, 2.3], "r²SCAN+rVV10": [-2.6, 0.0, 1.9], "optB88-vdW": [-2.6, 0.0, 1.8], "RPBE": [-4.4, -1.5, 0.6], "range": [2.4, 2.0, 1.7], "range_without_RPBE": [0.6, 0.5, 0.5]}}, "backward": {"rev-vdW-DF2_zero_point_change_to_the_top_eV": 0.06, "rev-vdW-DF2_prefactor_over_the_top_at_300_°C_per_s": "1.5e+13", "log10_rate_constant_per_s": {"rev-vdW-DF2": [-11.1, -6.8, -3.8], "r²SCAN+rVV10": [-13.7, -8.9, -5.6], "optB88-vdW": [-10.4, -6.2, -3.3], "RPBE": [-11.3, -7.0, -4.0], "range": [3.3, 2.7, 2.3], "range_without_RPBE": [3.3, 2.7, 2.3]}}, "from_the_gas": {"about": "Of an ideal gas that is trapped at every collision, and then either leaves or takes this step, on 15 sites a nm².", "collisions_per_site_and_s_at_10_Pa": [15000.0, 13000.0, 12000.0], "log10_chance_per_collision": {"rev-vdW-DF2": [-12.6, -10.8, -9.4], "r²SCAN+rVV10": [-11.3, -9.7, -8.5], "optB88-vdW": [-13.2, -11.2, -9.8], "RPBE": [-21.1, -17.8, -15.4], "range": [9.8, 8.1, 6.9], "range_without_RPBE": [1.9, 1.5, 1.3]}}}, "in_rev-vdW-DF2": {"apart": {"C2H6*": "H to 1 Ir", "CH3*": "C to 2 Ir; H to 1 Ir"}, "along_the_path": {"before": {"eV_against_the_top_on_the_structures_mesh": -1.35, "parting_C1–C5_Å": 1.52, "bonded": "no bond to the slab"}, "top": {"eV_against_the_top_on_the_structures_mesh": 0.0, "parting_C1–C5_Å": 1.95, "bonded": "C to 1 Ir (×2)"}, "after": {"eV_against_the_top_on_the_structures_mesh": -1.11, "parting_C1–C5_Å": 2.68, "bonded": "C to 1 Ir (×2)"}}, "at_the_top": {"bonds_to_the_slab_Å": {"C1–Ir(s)": [2.25], "C5–Ir(s)": [2.18]}, "own_bonds_Å": {"C1–H2": 1.09, "C1–H3": 1.12, "C1–H4": 1.09, "C5–H6": 1.09, "C5–H7": 1.09, "C5–H8": 1.15}, "bader_charge_e": 0.06, "bader_charges_e": {"C1": -0.14, "H2": 0.04, "H3": 0.07, "H4": 0.05, "C5": -0.15, "H6": 0.06, "H7": 0.05, "H8": 0.08}, "work_function_eV": {"clean": 5.53, "with_it": 4.78}, "d_band_centre_of_the_bonded_atoms_when_clean_eV": -1.9, "largest_move_of_a_slab_atom_Å": 0.14, "wavenumbers_cm-1": "667i 93 98 112 175 287 327 355 679 795 855 888 1201 1225 1291 1352 1369 1398 2359 2767 3005 3020 3088 3100", "structure_Å": "C1 0.00 0.00 2.30; H2 -0.79 0.60 2.75; H3 -0.46 -0.87 1.78; H4 0.69 -0.42 3.04; C5 1.29 1.40 1.88; H6 0.79 2.11 2.54; H7 2.20 0.97 2.32; H8 1.63 2.03 0.98; Ir(s) 0.44 0.43 0.13"}}, "notes": ["In RPBE the reactant lies above the free molecule at this structure, so that method's rates here mean little.", "No barrier was sought between the gas and its adsorbed state."], "run_times": ["a search for a fragment's poses with the learned potential PET-MAD (80 atoms): 223 s on 16 vCPUs (AMD EPYC).", "a search for a step's saddles with the learned potential PET-MAD (80 atoms): 2,029 s on 16 vCPUs (Intel Xeon).", "rev-vdW-DF2 search for a saddle and its ends in our DFT code, with the learned potential PET-MAD choosing the steps (80 atoms): 740 s on 16 vCPUs (Intel Xeon).", "rev-vdW-DF2 relaxation of a slab in our DFT code (72 atoms): 37 s on 16 vCPUs (AMD EPYC).", "rev-vdW-DF2 single point on a slab in our DFT code, with a search for lower electronic states, 3 runs (72 to 80 atoms): 23 to 940 s each on 16 vCPUs (AMD EPYC, Intel Xeon).", "r²SCAN+rVV10 single point on a slab in our DFT code, with a search for lower electronic states, 2 runs (72 to 80 atoms): 120 to 185 s each on 16 vCPUs (AMD EPYC).", "optB88-vdW single point on a slab in our DFT code, with a search for lower electronic states, 2 runs (72 to 80 atoms): 48 to 65 s each on 16 vCPUs (AMD EPYC).", "RPBE single point on a slab in our DFT code, with a search for lower electronic states, 2 runs (72 to 80 atoms): 37 to 95 s each on 16 vCPUs (AMD EPYC).", "searches for saddles and their ends with a learned potential, and not DFT (80 atoms): 35 s on one shared H100.", "rev-vdW-DF2 force constants of an adsorbate by finite differences in our DFT code, 2 runs (80 atoms): 656 to 919 s each on 16 vCPUs (AMD EPYC, Intel Xeon)."]}